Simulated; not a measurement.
{"formula": "LiSmSn2", "space_group": "Cmcm", "property": "Seebeck coefficient against doping and temperature", "of": {"carriers": "electrons"}, "method": {"name": "Boltzmann equation at a constant relaxation time, on HSE06's bands without spin–orbit coupling, as our own script fitted them to its levels and r²SCAN's", "program": "Our DFT code and BoltzTraP2 26.3.1", "known_error": "In our tests on five undoped semimetals at 300 K, it had the wrong sign in two, and missed the measured coefficients by 8 to 79 μV/K, while it gave another, Fe₂VAl, a false gap of about 1 eV. In later tests with our DFT code on ScAs and WSi₂, whose bands overlap by over 1 eV, it had the right signs, and missed their small coefficients by up to 7 μV/K. Our only test on a doped crystal whose bands overlap by over 0.1 eV in r²SCAN was Cu₃SbSe₄, which is really a semiconductor, and there it missed measured coefficients by up to 370 μV/K. Those tests were with spin–orbit coupling."}, "notes": ["Each mass is that of one parabolic band with as many electrons and the same conductivity or Seebeck coefficient. Those are of the electrons alone, and count the undoped crystal's own among them.", "The values without an axis are for grains of all orientations side by side.", "While one sign of carrier conducts, the coefficient depends on how the relaxation time changes with energy, and not on its length. The second set of values has scattering in proportion to the density of states, which in doped crystals missed measurements by more, nearly always falling short, and sometimes had the wrong sign. Among undoped semimetals it had the measured sign in CoSi, NbP, NbAs, TaAs and ScAs, but on r²SCAN's bands not in Fe₂VAl.", "Doping only moves the Fermi level in the static crystal's bands, which is crude at 10²¹ per cm³. Phonon drag and polarons are left out, and whether the crystal can be so doped or so heated isn't calculated.", "The remaining notes are on the crystal's structure and ground state.", "A real form can lie above another if it is made at high pressure or temperature. DFT can also misrank two forms, as r²SCAN puts rutile above anatase, and hcp Co above bcc.", "Sm is calculated as trivalent, with its 4f electrons held in the core, so their moment and levels are left out. Its PAW file is pslibrary's, regenerated with an added f projector that was set by agreement with VASP.", "The ground state's values with spin–orbit coupling are our DFT code's without it, plus the changes that VASP finds in r²SCAN, since our DFT code can't add it with our PAW files that hold 4f electrons in the core."], "caution": "Some of these results are doubtful; see the notes after them.", "values": {"seebeck_coefficient_microvolt_per_K": null}, "structure": {"cell": {"a": 4.482, "b": 18.989, "c": 4.469}, "sites": [["Li", "4c", 0, 0.1752, 0.25], ["Sm", "4c", 0, 0.3916, 0.25], ["Sn", "4c", 0, 0.0444, 0.25], ["Sn", "4c", 0, 0.7502, 0.25]], "relaxed_in": "r²SCAN", "starting_structure": "a calculated one from the Materials Project"}, "ground_state": {"method": "r²SCAN", "program": "our DFT code", "energy_above_hull_meV_per_atom": 53, "magnetic_order_without_4f_moments": "none"}, "notes_on_the_results": {"notes": ["The interpolation misses further points by about 13 meV and puts a band edge 44 meV beyond every calculated level, which is more than our check allows. So the figures are only a guide, and aren't counted as this crystal's values.", "The bands are r²SCAN's, corrected by a fit to HSE06's own levels at 86 k-points. Near the edges the fit misses a point that is left out of it by about 19 meV, on average.", "The bands have an overlap of 0.95 eV, against an overlap of 0.85 eV in r²SCAN. A narrow gap or an overlap can change much with the method, and these results with it. The 4f electrons of Sm are held in the core. That leaves out their moments, which would scatter the carriers, and their levels, which may lie in the gap and trap them.", "Within 0.3 eV of their bottom, the conduction bands have minima at a point near k = (0, 0, 0.4) (2 valleys), at a point near k = (0.45, 0.83, 0) (4 valleys), at a point near k = (0, 0.43, 0.5) (2 valleys, 0.04 eV higher), at a point near k = (0, 0.48, 0.5) (2 valleys, 0.05 eV higher) and further off at other points. Here k is in the reciprocal axes of the conventional cell. Valleys with a barrier of under 15 meV between them count as one.", "These bands leave out spin–orbit coupling, which our DFT code can't give with the PAW files that we made to hold 4f in the core. It would change the coefficient wherever it splits or moves a band's edge. In VASP's r²SCAN, the bands have an overlap of 0.79 eV with it, and an overlap of 0.80 eV without.", "BoltzTraP2 interpolated the bands from 772 k-points that symmetry leaves distinct, and misses further points in and around the overlap by about 13 meV.", "If the real crystal has a gap, even HSE06 may leave it too narrow or closed, since the structure was relaxed without one, which can move the bonds that set it.", "The undoped crystal's own electrons and holes change the coefficient by 10 μV/K or more up to 10²¹ per cm³ at 300 K, up to 10²¹ at 600 K and up to 10²¹ at 900 K, and the second set's often at heavier doping and lower temperature too. Those values hang on the overlap, and on giving electrons and holes the same relaxation time.", "The undoped values hang on the overlap, and the coefficient above all on the assumption that electrons and holes have the same relaxation time. At 300 and 600 K the two sets disagree even in its sign, so the bands alone don't settle it.", "The highest power factor is sought among the dopings of 10¹⁷ to 10²¹ per cm³ that give the coefficient the carriers' own sign, and leave the Fermi level within 0.5 eV of the overlap. At 600 and 900 K it is still rising at one of those limits. At 300, 600 and 900 K its coefficient is under 100 μV/K in size, so the carriers' own conduction of heat would leave a poor thermoelectric.", "The remaining notes are on the crystal's structure and ground state.", "Another structure of this formula, one built by analogy with a form of LiSmGe₂, in space group Pnma, lies 26 meV per atom below the crystal."]}, "run_times": {"this_property": ["Our DFT code, r²SCAN single point with band energies, 4 runs (8 atoms, 270 k-points): from 23 s (bands at 14 k-points) to 31 s (bands at 48 k-points) on 4 vCPUs (Intel Xeon), summing to 1.8 min.", "Our DFT code, r²SCAN single point with band energies, 3 runs (8 atoms, 270 k-points): from 12 s (bands at 262 k-points) to 16 s (bands at 264 k-points) on 16 vCPUs (Intel Xeon), summing to 42 s.", "Gaussian-process model of a hybrid's correction to the bands, 4 runs: 2 s each on 4 vCPUs (AMD EPYC), summing to 8 s.", "Our DFT code, HSE06 single point with band energies, 3 runs (8 atoms, 60 k-points, light settings): from 3.0 min (bands at 20 k-points) to 6.1 min (bands at 28 k-points) on 16 vCPUs (Intel Xeon), summing to 13 min.", "BoltzTraP2, band interpolation and Boltzmann transport (8 atoms, 10 bands, 772 irreducible k-points): 29 s on 4 vCPUs (AMD EPYC).", "BoltzTraP2, band interpolation and search for valleys (8 atoms, 10 bands, 772 irreducible k-points): 24 s on 4 vCPUs (AMD EPYC).", "Together these used 4.0 vCPU-hours."]}}